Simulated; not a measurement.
{"formula": "Mg3TcH7", "space_group": "P6_3/mmc", "property": "refractive index and optical absorption", "method": {"name": "r²SCAN by independent particles, moved to HSE06's gap, without excitons, local fields, phonons or spin–orbit coupling", "program": "dft", "known_error": "In our tests on 54 crystals with direct gaps over 1.2 eV, it missed the refractive index measured below the gap by 3% on average, while Abbe numbers were about a quarter too high, and absorption near the edge was often only half the measured."}, "notes": ["The onsets share the error of HSE06's gap. In our tests on 150 semiconductors to which it gave 1 to 4 eV, HSE06 missed the measured gap by 0.3 eV on average, and was up to about 1 eV too narrow in ionic ones.", "The remaining notes are on the crystal's structure and ground state.", "The gap in r²SCAN is typically 20 to 30% too narrow, by our tests."], "values": {"refractive_index_at_long_wavelengths": 2.12, "electronic_permittivity": 4.5, "refractive_index_at_589_nm": 2.19, "refractive_index_at_589_nm_by_polarisation": {"across c": 2.2, "along c": 2.16}, "birefringence_at_long_wavelengths": 0.035, "birefringence_at_589_nm": 0.046, "abbe_number": 23, "onset_of_direct_absorption_at_1_per_μm_eV": 3.93, "onset_above_band_gap_eV": 0.13, "onset_of_direct_absorption_at_10_per_μm_eV": 4.15, "direct_absorption_at_589_nm_per_μm": 0, "efficiency_of_an_ideal_solar_cell_0.5_μm_thick_by_direct_absorption_percent": 0.1}, "structure": {"cell": {"a": 4.806, "c": 10.461}, "sites": [["Mg", "2b", 0, 0, 0.25], ["Mg", "4f", "1/3", "2/3", 0.0679], ["Tc", "2a", 0, 0, 0], ["H", "2c", "1/3", "2/3", 0.25], ["H", "12k", 0.1685, 0.337, 0.5984]], "relaxed_in": "r²SCAN", "starting_structure": "a calculated one from the Materials Project"}, "ground_state": {"method": "r²SCAN", "program": "dft", "energy_above_hull_meV_per_atom": 0, "magnetic_order": "none"}, "notes_on_the_results": {"notes": ["Every transition is moved up by 0.84 eV, which makes the least direct gap 3.83 eV, as in HSE06. The band gap in HSE06 is 3.80 eV, and without phonons nothing is absorbed between the two.", "The transition across r²SCAN's least direct gap, at M, is forbidden or nearly so: its Kane energy 2|p|²/m is under 0.01 eV. The first transition at that point whose mean Kane energy is 1 eV or more lies 0.72 eV higher.", "Some polarisation reaches 1 per μm at 3.92 eV, and at 4.04 eV all of them do, a spread of 0.12 eV. By axis, it is first reached at 3.92 eV across c and 4.04 eV along c.", "Up to 11 eV, the mean ε₂, smoothed by 0.1 eV, has peaks of 1.8 at 4.4 eV and 10 at 7.7 eV."]}, "run_times": {"this_property": ["HSE06 single point with band energies (22 atoms, 75 k-points, bands at 5 k-points): 17 s on 16 vCPUs (AMD EPYC).", "r²SCAN single point with independent-particle optics (22 atoms, 108 k-points, 115 bands, k·p interpolation between the k-points): 42 s on 4 vCPUs (Intel Xeon).", "r²SCAN single point with independent-particle optics (22 atoms, 108 k-points, 1 k-point for the optics, 41 empty bands): 9 s on 4 vCPUs (AMD EPYC).", "Together these used 7.9 vCPU-minutes."]}}